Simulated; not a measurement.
{"material": "Pd₂B on AlGaN₂(0001)", "family": "contacts to nitride semiconductors", "design": {"semiconductor": "AlGaN2", "face": "(0001)", "contact": "Pd2B"}, "name": "Pd₂B on AlGaN₂(0001)", "semiconductor": "AlGaN2", "semiconductor_face": "(0001)", "contact": "Pd2B", "contact_structure": "relaxed from COD 1511294", "contact_space_group": "Pnnm", "spin": "none, so any magnetic order is left out", "terminating_element": null, "segregated_element": null, "method": "Periodic cells of alternating semiconductor and contact, each with two interfaces and its own orientation of the contact, which takes the strain. The learned potential PET-MAD chose each cell's endings and arrangement. Our DFT code then relaxed all but the semiconductor's middle in r²SCAN (PAW, 480 eV). A barrier joins r²SCAN's Fermi level to the bulk's HSE06 band edges through the electrostatic potential in that middle, with spin–orbit coupling in the valence edge. It is the named face's, and the interface energy is the mean of that face's and the opposite one's. The interface energy is against the bulk semiconductor and the strained contact, whose strain energy is the learned potential's, at the chemical potentials given, which are in the middle of any range that is left free, and against the pure element for any added atoms. That with no reservoir has each cell at the potentials that favour it least, of those that the two crystals allow with the difference between the two mixed elements held as given. A relaxation has settled once its forces are under 0.12 eV/Å and the next step promises under 0.03 eV, or once they are under 0.35 eV/Å and two steps have gained under 0.03 eV.", "check_against_measurements": {"summary": "This method failed its comparison with measurements on such contacts. Against published electron barriers of 13 contacts on GaN and AlN, it was 1.16 eV off (root mean square), though studies of n-type and p-type layers differ by more than that among themselves. Within one study, the difference between two contacts was 1.00 eV off, which is worse than the 0.42 eV of predicting none. AlGaN₂, BN, most compounds and interface energies are unchecked. That comparison came before the search was made to favour stoichiometric faces, and a rerun of most of its cases was still worse than predicting none. The calculated gaps of GaN and AlN are 3.15 and 5.61 eV, against a measured 3.43 (Liu et al., MRS Proceedings) and 6.02 (Physical Review B 82, 075208, 2010). So these values are this method's, and aren't known to be a real contact's.", "properties": {}}, "notes": ["across this face the ordered alloy is a stack of pure planes, and each face is tried with only three of its four endings, so which parent compound's layer the contact meets, and a surplus of up to a plane, needn't be a preference", "on this polar face the barrier is rough, as the potential's slope in the semiconductor's middle is followed in a straight line to the face", "every interface is clean and at 0 K; the search lets the outer 3 to 4 Å of each crystal mix, which for a reactive metal can take up most or all of the contact, as that may be only 11 Å thick", "the search is short and can miss the lowest arrangement, and the barriers have no image lowering or band bending", "the k-mesh is shifted to leave out the zone's centre, so states at a band's very edge aren't sampled; a negative barrier means that the Fermi level lies in the band, and its size is rough", "VASP supplied the band edges' small steps from the k-mesh to the true extrema, and the spin–orbit shift", "the two mixed elements' chemical potentials differ as the energies of formation of AlN and GaN do, or as nearly as the contact allows", "in choosing the cells, any more or less N than a stoichiometric face has was priced at whichever end of the semiconductor's range of chemical potentials favours it least", "AlGaN₂ is an ordered crystal, which stands for the alloy with equal parts", "the search could add or remove outer atoms, so the element that meets the contact needn't be the one that usually ends this face"], "electron_barrier_eV": 2.12, "hole_barrier_eV": 2.07, "hse06_band_gap_eV": 4.18, "interface_energy_J_per_m2": 1.35, "interface_energy_with_no_reservoir_J_per_m2": 1.38, "values_are": "means over the cells", "cells_without_a_result": 0, "barrier_standard_error_eV": 0.16, "barrier_standard_error_is": "from the 0.27 eV by which such a contact's cells usually scatter", "chemical_potentials_against_the_elements_eV": {"Al": -2.6, "Ga": -0.65, "N": -0.65, "Pd": -0.21, "B": -0.43}, "cells": [{"contact_face": "(120)", "contact_strains_percent": [1.5, -0.0], "area_angstrom2": 68.5, "formula": "Al32B24Ga40N72Pd48", "electron_barrier_eV": 2.12, "hole_barrier_eV": 2.06, "interface_energy_J_per_m2": 1.32, "rough_electron_barrier_at_the_opposite_face_eV": 1.99, "k_mesh": [4, 4, 1], "largest_force_eV_per_angstrom": 0.118, "relaxation_settled": true, "thickest_mixed_layer_angstrom": 0.0, "contact_atoms": 72, "contact_atoms_over_3.6_angstrom_from_the_semiconductors": 48, "structure_from_the_learned_potential": {"lattice_angstrom": [[6.291, 0.0, 0.0], [0.0, 10.896, 0.0], [-1.604, -2.462, 36.811]], "species": ["Pd", "Pd", "Pd", "Pd", "B", "B", "Pd", "Pd", "Pd", "Pd", "Pd", "Pd", "Pd", "Pd", "B", "B", "B", "B", "N", "N", "N", "N", "N", "N", "N", "N", "Ga", "Ga", "Ga", "Ga", "Ga", "Ga", "Ga", "Ga", "N", "N", "N", "N", "N", "N", "N", "N", "Al", "Al", "Al", "Al", "Al", "Al", "Al", "Al", "N", "N", "N", "N", "N", "N", "N", "N", "Ga", "Ga", "Ga", "Ga", "Ga", "Ga", "Ga", "Ga", "N", "N", "N", "N", "N", "N", "N", "N", "Al", "Al", "Al", "Al", "Al", "Al", "Al", "Al", "N", "N", "N", "N", "N", "N", "N", "N", "Ga", "Ga", "Ga", "Ga", "Ga", "Ga", "Ga", "Ga", "N", "N", "N", "N", "N", "N", "N", "N", "Al", "Al", "Al", "Al", "Al", "Al", "Al", "Al", "N", "N", "N", "N", "N", "N", "N", "N", "Ga", "Ga", "Ga", "Ga", "Ga", "Ga", "Ga", "Ga", "N", "N", "N", "N", "N", "N", "N", "N", "Al", "Al", "Al", "Al", "Al", "Al", "Al", "Al", "N", "N", "N", "N", "N", "N", "N", "N", "Ga", "Ga", "Ga", "Ga", "Ga", "Ga", "Ga", "Ga", "Pd", "Pd", "Pd", "Pd", "Pd", "Pd", "B", "B", "Pd", "Pd", "B", "B", "B", "B", "Pd", "Pd", "Pd", "Pd", "Pd", "Pd", "Pd", "Pd", "B", "B", "Pd", "Pd", "Pd", "Pd", "B", "B", "Pd", "Pd", "Pd", "Pd", "B", "B", "Pd", "Pd", "Pd", "Pd", "B", "B", "Pd", "Pd", "Pd", "Pd", "B", "B", "Pd", "Pd", "Pd", "Pd", "B", "B"], "cartesian_positions_angstrom": [[1.577, 7.357, -14.908], [4.722, 7.357, -14.908], [0.002, 2.056, -15.001], [3.147, 2.056, -15.001], [3.148, 3.926, -13.769], [6.294, 3.926, -13.769], [4.717, 0.302, -13.198], [1.571, 0.303, -13.198], [6.291, 8.795, -13.096], [3.146, 8.795, -13.096], [3.148, 5.684, -12.786], [6.29, 5.684, -12.786], [1.576, 3.06, -12.72], [4.721, 3.06, -12.72], [3.146, 10.654, -11.908], [6.292, 10.654, -11.908], [4.72, 8.296, -11.865], [1.574, 8.296, -11.865], [1.572, 2.72, -10.559], [4.718, 2.72, -10.559], [3.145, 5.466, -10.565], [6.29, 5.466, -10.565], [6.29, 10.855, -10.493], [3.145, 10.855, -10.493], [4.718, 8.174, -10.46], [1.573, 8.174, -10.46], [1.573, 4.553, -9.966], [4.718, 4.553, -9.966], [3.145, 1.892, -9.918], [6.291, 1.892, -9.918], [6.291, 7.175, -9.82], [3.146, 7.175, -9.82], [4.718, 9.996, -9.749], [1.572, 9.996, -9.749], [3.145, 1.803, -7.937], [6.291, 1.803, -7.937], [1.572, 4.542, -7.939], [4.718, 4.542, -7.939], [6.291, 7.273, -7.886], [3.146, 7.273, -7.886], [1.573, 9.988, -7.854], [4.718, 9.988, -7.854], [4.718, 2.733, -7.357], [1.573, 2.733, -7.357], [6.29, 5.421, -7.338], [3.145, 5.421, -7.338], [3.145, 0.029, -7.279], [6.291, 0.029, -7.279], [4.718, 8.158, -7.278], [1.573, 8.158, -7.278], [-0.001, 0.004, -5.413], [3.144, 0.004, -5.413], [1.572, 2.723, -5.454], [-0.001, 5.446, -5.441], [4.717, 2.723, -5.454], [3.144, 5.446, -5.441], [1.572, 8.172, -5.411], [4.717, 8.172, -5.411], [4.717, 9.99, -4.743], [1.572, 9.99, -4.743], [-0.001, 1.831, -4.758], [4.717, 4.538, -4.766], [3.145, 1.831, -4.758], [1.572, 4.538, -4.766], [-0.001, 7.252, -4.748], [3.144, 7.252, -4.748], [4.718, 9.988, -2.798], [1.573, 9.988, -2.798], [0.0, 1.816, -2.798], [4.718, 4.54, -2.798], [3.145, 1.816, -2.798], [1.573, 4.54, -2.798], [0.0, 7.264, -2.798], [3.145, 7.264, -2.798], [0.0, 0.0, -2.226], [3.145, 0.0, -2.226], [1.573, 2.724, -2.226], [0.0, 5.448, -2.226], [4.718, 2.724, -2.226], [3.145, 5.448, -2.226], [1.573, 8.172, -2.226], [4.718, 8.172, -2.226], [0.0, 0.0, -0.334], [3.145, 0.0, -0.334], [1.573, 2.724, -0.334], [0.0, 5.448, -0.334], [4.718, 2.724, -0.334], [3.145, 5.448, -0.334], [1.573, 8.172, -0.334], [4.718, 8.172, -0.334], [4.718, 9.988, 0.334], [1.573, 9.988, 0.334], [0.0, 1.816, 0.334], [4.718, 4.54, 0.334], [3.145, 1.816, 0.334], [1.573, 4.54, 0.334], [0.0, 7.264, 0.334], [3.145, 7.264, 0.334], [4.718, 9.988, 2.3], [1.573, 9.988, 2.3], [0.0, 1.816, 2.3], [4.718, 4.54, 2.3], [3.145, 1.816, 2.3], [1.573, 4.54, 2.3], [0.0, 7.264, 2.3], [3.145, 7.264, 2.3], [0.0, 0.0, 2.872], [3.145, 0.0, 2.872], [1.573, 2.724, 2.872], [0.0, 5.448, 2.872], [4.718, 2.724, 2.872], [3.145, 5.448, 2.872], [1.573, 8.172, 2.872], [4.718, 8.172, 2.872], [-0.001, -0.004, 4.774], [3.145, -0.004, 4.774], [1.572, 2.72, 4.77], [-0.001, 5.452, 4.767], [4.717, 2.72, 4.77], [3.144, 5.452, 4.767], [1.572, 8.179, 4.774], [4.717, 8.179, 4.774], [4.718, 9.993, 5.44], [1.572, 9.993, 5.44], [-0.0, 1.81, 5.424], [4.717, 4.54, 5.41], [3.145, 1.809, 5.424], [1.572, 4.54, 5.41], [-0.001, 7.27, 5.423], [3.145, 7.27, 5.423], [4.718, 4.537, 7.376], [1.573, 4.537, 7.376], [3.147, 1.805, 7.398], [0.001, 1.805, 7.399], [6.292, 7.269, 7.398], [3.146, 7.27, 7.398], [1.574, 9.998, 7.427], [4.719, 9.998, 7.427], [6.291, 5.445, 7.925], [3.145, 5.445, 7.925], [4.719, 2.72, 7.93], [1.574, 2.72, 7.93], [4.719, 8.18, 7.959], [1.574, 8.18, 7.959], [3.146, 0.003, 7.998], [0.001, 0.003, 7.998], [6.288, 5.436, 9.825], [3.142, 5.436, 9.825], [4.72, 2.722, 9.826], [1.574, 2.722, 9.826], [4.718, 8.174, 9.869], [1.572, 8.174, 9.869], [3.146, 0.003, 9.934], [6.291, 0.003, 9.934], [6.29, 7.234, 10.498], [3.145, 7.234, 10.498], [4.715, 4.541, 10.506], [1.569, 4.541, 10.506], [3.146, 1.854, 10.565], [6.292, 1.854, 10.565], [1.572, 9.969, 10.644], [4.718, 9.969, 10.644], [1.543, 2.925, 12.692], [4.688, 2.925, 12.692], [6.278, 0.222, 12.687], [3.132, 0.222, 12.687], [6.266, 8.287, 12.799], [3.12, 8.287, 12.799], [3.117, 4.278, 12.909], [6.262, 4.278, 12.909], [1.545, 5.689, 12.959], [4.69, 5.689, 12.959], [1.547, 7.598, 13.978], [4.692, 7.598, 13.978], [6.267, 10.966, 14.752], [3.121, 10.966, 14.752], [1.55, 9.536, 14.881], [4.695, 9.536, 14.881], [6.263, 3.998, 15.018], [3.118, 3.999, 15.018], [1.549, 1.45, 15.054], [4.695, 1.45, 15.054], [3.12, 6.844, 15.194], [6.266, 6.844, 15.194], [1.545, 3.268, 16.223], [4.69, 3.268, 16.223], [1.546, 5.188, 17.226], [4.691, 5.188, 17.226], [3.12, 10.731, 16.968], [6.265, 10.731, 16.968], [3.118, 6.6, 17.314], [6.263, 6.6, 17.314], [3.119, 2.626, 17.454], [6.264, 2.626, 17.454], [1.547, 8.018, 17.335], [4.692, 8.018, 17.334], [1.547, 10.032, 18.15], [4.692, 10.032, 18.15], [1.546, 0.946, 19.331], [4.691, 0.946, 19.331], [3.117, 6.289, 19.422], [6.263, 6.289, 19.422], [3.117, 2.329, 19.604], [6.263, 2.328, 19.605], [3.12, 9.32, 19.372], [6.266, 9.321, 19.372], [1.546, 3.729, 19.72], [4.691, 3.729, 19.72], [1.545, 5.636, 20.751], [4.69, 5.636, 20.751], [1.543, 7.746, 21.279], [4.689, 7.746, 21.279], [3.117, 2.103, 21.729], [6.262, 2.103, 21.729], [3.115, 9.153, 21.469], [6.261, 9.153, 21.469]]}, "structure_relaxed_in_r2scan": {"lattice_angstrom": [[6.291, 0.0, 0.0], [0.0, 10.896, 0.0], [-1.598, -2.611, 36.748]], "species": ["Pd", "Pd", "Pd", "Pd", "B", "B", "Pd", "Pd", "Pd", "Pd", "Pd", "Pd", "Pd", "Pd", "B", "B", "B", "B", "N", "N", "N", "N", "N", "N", "N", "N", "Ga", "Ga", "Ga", "Ga", "Ga", "Ga", "Ga", "Ga", "N", "N", "N", "N", "N", "N", "N", "N", "Al", "Al", "Al", "Al", "Al", "Al", "Al", "Al", "N", "N", "N", "N", "N", "N", "N", "N", "Ga", "Ga", "Ga", "Ga", "Ga", "Ga", "Ga", "Ga", "N", "N", "N", "N", "N", "N", "N", "N", "Al", "Al", "Al", "Al", "Al", "Al", "Al", "Al", "N", "N", "N", "N", "N", "N", "N", "N", "Ga", "Ga", "Ga", "Ga", "Ga", "Ga", "Ga", "Ga", "N", "N", "N", "N", "N", "N", "N", "N", "Al", "Al", "Al", "Al", "Al", "Al", "Al", "Al", "N", "N", "N", "N", "N", "N", "N", "N", "Ga", "Ga", "Ga", "Ga", "Ga", "Ga", "Ga", "Ga", "N", "N", "N", "N", "N", "N", "N", "N", "Al", "Al", "Al", "Al", "Al", "Al", "Al", "Al", "N", "N", "N", "N", "N", "N", "N", "N", "Ga", "Ga", "Ga", "Ga", "Ga", "Ga", "Ga", "Ga", "Pd", "Pd", "Pd", "Pd", "Pd", "Pd", "B", "B", "Pd", "Pd", "B", "B", "B", "B", "Pd", "Pd", "Pd", "Pd", "Pd", "Pd", "Pd", "Pd", "B", "B", "Pd", "Pd", "Pd", "Pd", "B", "B", "Pd", "Pd", "Pd", "Pd", "B", "B", "Pd", "Pd", "Pd", "Pd", "B", "B", "Pd", "Pd", "Pd", "Pd", "B", "B", "Pd", "Pd", "Pd", "Pd", "B", "B"], "cartesian_positions_angstrom": [[1.572, 7.59, -14.898], [4.718, 7.59, -14.898], [0.0, 2.266, -14.882], [3.146, 2.266, -14.882], [3.146, 4.228, -13.637], [6.291, 4.228, -13.637], [4.718, 0.484, -13.117], [1.573, 0.484, -13.117], [6.291, 8.958, -13.04], [3.145, 8.958, -13.04], [3.146, 6.245, -12.688], [6.291, 6.245, -12.688], [1.573, 3.285, -12.652], [4.718, 3.285, -12.652], [3.146, 10.718, -11.891], [6.291, 10.718, -11.891], [4.718, 7.878, -11.969], [1.573, 7.878, -11.969], [1.573, 2.702, -10.524], [4.718, 2.702, -10.524], [3.146, 5.444, -10.496], [6.291, 5.444, -10.496], [6.291, 10.836, -10.474], [3.146, 10.836, -10.474], [4.718, 8.092, -10.509], [1.573, 8.092, -10.509], [1.573, 4.536, -9.947], [4.718, 4.536, -9.947], [3.146, 1.872, -9.907], [6.291, 1.872, -9.907], [6.291, 7.162, -9.796], [3.146, 7.162, -9.796], [4.718, 9.901, -9.815], [1.573, 9.901, -9.815], [3.146, 1.784, -7.916], [6.291, 1.785, -7.916], [1.573, 4.523, -7.899], [4.718, 4.523, -7.899], [6.291, 7.26, -7.853], [3.146, 7.26, -7.853], [1.573, 9.955, -7.893], [4.718, 9.955, -7.893], [4.718, 2.714, -7.352], [1.573, 2.714, -7.352], [6.291, 5.407, -7.332], [3.146, 5.407, -7.332], [3.146, -0.002, -7.317], [6.291, -0.002, -7.317], [4.718, 8.145, -7.277], [1.573, 8.145, -7.277], [0.0, -0.012, -5.428], [3.146, -0.012, -5.428], [1.573, 2.709, -5.438], [0.0, 5.437, -5.423], [4.718, 2.709, -5.438], [3.146, 5.437, -5.423], [1.573, 8.165, -5.399], [4.718, 8.165, -5.399], [4.718, 9.983, -4.753], [1.573, 9.983, -4.753], [0.0, 1.813, -4.768], [4.718, 4.526, -4.77], [3.146, 1.813, -4.768], [1.573, 4.526, -4.77], [0.0, 7.245, -4.753], [3.146, 7.245, -4.753], [4.718, 9.988, -2.798], [1.573, 9.988, -2.798], [0.0, 1.816, -2.798], [4.718, 4.54, -2.798], [3.145, 1.816, -2.798], [1.573, 4.54, -2.798], [0.0, 7.264, -2.798], [3.145, 7.264, -2.798], [0.0, 0.0, -2.226], [3.145, 0.0, -2.226], [1.573, 2.724, -2.226], [0.0, 5.448, -2.226], [4.718, 2.724, -2.226], [3.145, 5.448, -2.226], [1.573, 8.172, -2.226], [4.718, 8.172, -2.226], [0.0, 0.0, -0.334], [3.145, 0.0, -0.334], [1.573, 2.724, -0.334], [0.0, 5.448, -0.334], [4.718, 2.724, -0.334], [3.145, 5.448, -0.334], [1.573, 8.172, -0.334], [4.718, 8.172, -0.334], [4.718, 9.988, 0.334], [1.573, 9.988, 0.334], [0.0, 1.816, 0.334], [4.718, 4.54, 0.334], [3.145, 1.816, 0.334], [1.573, 4.54, 0.334], [0.0, 7.264, 0.334], [3.145, 7.264, 0.334], [4.718, 9.988, 2.3], [1.573, 9.988, 2.3], [0.0, 1.816, 2.3], [4.718, 4.54, 2.3], [3.145, 1.816, 2.3], [1.573, 4.54, 2.3], [0.0, 7.264, 2.3], [3.145, 7.264, 2.3], [0.0, 0.0, 2.872], [3.145, 0.0, 2.872], [1.573, 2.724, 2.872], [0.0, 5.448, 2.872], [4.718, 2.724, 2.872], [3.145, 5.448, 2.872], [1.573, 8.172, 2.872], [4.718, 8.172, 2.872], [-0.0, -0.008, 4.767], [3.145, -0.008, 4.767], [1.573, 2.715, 4.764], [-0.0, 5.448, 4.758], [4.718, 2.715, 4.764], [3.145, 5.448, 4.758], [1.572, 8.177, 4.766], [4.718, 8.177, 4.766], [4.718, 9.991, 5.451], [1.572, 9.991, 5.451], [-0.0, 1.803, 5.433], [4.718, 4.534, 5.415], [3.145, 1.803, 5.433], [1.572, 4.534, 5.415], [-0.0, 7.265, 5.424], [3.145, 7.265, 5.424], [4.717, 4.527, 7.366], [1.572, 4.526, 7.366], [3.145, 1.794, 7.391], [-0.0, 1.794, 7.391], [6.29, 7.259, 7.378], [3.144, 7.259, 7.378], [1.572, 9.99, 7.42], [4.717, 9.99, 7.42], [6.29, 5.438, 7.936], [3.144, 5.438, 7.936], [4.718, 2.709, 7.945], [1.572, 2.709, 7.945], [4.717, 8.167, 7.965], [1.572, 8.167, 7.965], [3.145, -0.008, 8.029], [-0.001, -0.008, 8.029], [6.288, 5.425, 9.821], [3.143, 5.425, 9.821], [4.719, 2.709, 9.824], [1.574, 2.709, 9.824], [4.716, 8.148, 9.847], [1.57, 8.148, 9.847], [3.145, -0.019, 9.954], [6.29, -0.019, 9.954], [6.289, 7.228, 10.534], [3.143, 7.228, 10.534], [4.716, 4.53, 10.515], [1.57, 4.53, 10.515], [3.146, 1.842, 10.598], [6.291, 1.842, 10.598], [1.571, 9.922, 10.693], [4.717, 9.922, 10.693], [1.545, 2.935, 12.72], [4.69, 2.935, 12.72], [6.276, 0.218, 12.73], [3.13, 0.218, 12.73], [6.268, 8.345, 12.803], [3.123, 8.345, 12.803], [3.12, 4.293, 12.906], [6.265, 4.293, 12.906], [1.549, 5.719, 12.904], [4.694, 5.719, 12.904], [1.549, 7.595, 13.963], [4.695, 7.595, 13.963], [6.268, 10.937, 14.773], [3.122, 10.937, 14.773], [1.55, 9.511, 14.926], [4.695, 9.511, 14.926], [6.265, 3.995, 15.008], [3.12, 3.995, 15.008], [1.549, 1.444, 15.028], [4.695, 1.444, 15.028], [3.122, 6.832, 15.17], [6.267, 6.832, 15.17], [1.548, 3.266, 16.212], [4.693, 3.266, 16.212], [1.548, 5.199, 17.2], [4.693, 5.199, 17.2], [3.122, 10.736, 16.982], [6.267, 10.736, 16.982], [3.121, 6.61, 17.282], [6.266, 6.61, 17.282], [3.12, 2.637, 17.46], [6.266, 2.637, 17.46], [1.548, 8.029, 17.34], [4.694, 8.029, 17.34], [1.548, 10.044, 18.189], [4.694, 10.044, 18.189], [1.548, 0.976, 19.338], [4.694, 0.976, 19.338], [3.12, 6.344, 19.395], [6.266, 6.344, 19.395], [3.121, 2.354, 19.619], [6.266, 2.354, 19.619], [3.121, 9.356, 19.407], [6.266, 9.356, 19.407], [1.548, 3.754, 19.722], [4.693, 3.754, 19.722], [1.547, 5.701, 20.694], [4.693, 5.701, 20.694], [1.548, 7.801, 21.28], [4.693, 7.801, 21.28], [3.121, 2.181, 21.784], [6.266, 2.181, 21.784], [3.121, 9.214, 21.51], [6.266, 9.214, 21.51]]}}, {"contact_face": "(120)", "contact_strains_percent": [1.5, -0.0], "area_angstrom2": 68.5, "formula": "Al32B24Ga40N72Pd48", "electron_barrier_eV": 2.12, "hole_barrier_eV": 2.06, "interface_energy_J_per_m2": 1.32, "rough_electron_barrier_at_the_opposite_face_eV": 2.01, "k_mesh": [4, 4, 1], "largest_force_eV_per_angstrom": 0.118, "relaxation_settled": true, "thickest_mixed_layer_angstrom": 0.0, "contact_atoms": 72, "contact_atoms_over_3.6_angstrom_from_the_semiconductors": 46, "structure_from_the_learned_potential": {"lattice_angstrom": [[6.291, 0.0, 0.0], [0.0, 10.896, 0.0], [0.694, 3.09, 36.814]], "species": ["Pd", "Pd", "Pd", "Pd", "B", "B", "Pd", "Pd", "Pd", "Pd", "Pd", "Pd", "Pd", "Pd", "B", "B", "B", "B", "N", "N", "N", "N", "N", "N", "N", "N", "Ga", "Ga", "Ga", "Ga", "Ga", "Ga", "Ga", "Ga", "N", "N", "N", "N", "N", "N", "N", "N", "Al", "Al", "Al", "Al", "Al", "Al", "Al", "Al", "N", "N", "N", "N", "N", "N", "N", "N", "Ga", "Ga", "Ga", "Ga", "Ga", "Ga", "Ga", "Ga", "N", "N", "N", "N", "N", "N", "N", "N", "Al", "Al", "Al", "Al", "Al", "Al", "Al", "Al", "N", "N", "N", "N", "N", "N", "N", "N", "Ga", "Ga", "Ga", "Ga", "Ga", "Ga", "Ga", "Ga", "N", "N", "N", "N", "N", "N", "N", "N", "Al", "Al", "Al", "Al", "Al", "Al", "Al", "Al", "N", "N", "N", "N", "N", "N", "N", "N", "Ga", "Ga", "Ga", "Ga", "Ga", "Ga", "Ga", "Ga", "N", "N", "N", "N", "N", "N", "N", "N", "Al", "Al", "Al", "Al", "Al", "Al", "Al", "Al", "N", "N", "N", "N", "N", "N", "N", "N", "Ga", "Ga", "Ga", "Ga", "Ga", "Ga", "Ga", "Ga", "Pd", "Pd", "Pd", "Pd", "Pd", "Pd", "B", "B", "Pd", "Pd", "B", "B", "B", "B", "Pd", "Pd", "Pd", "Pd", "Pd", "Pd", "Pd", "Pd", "B", "B", "Pd", "Pd", "Pd", "Pd", "B", "B", "Pd", "Pd", "Pd", "Pd", "B", "B", "Pd", "Pd", "Pd", "Pd", "B", "B", "Pd", "Pd", "Pd", "Pd", "B", "B", "Pd", "Pd", "Pd", "Pd", "B", "B"], "cartesian_positions_angstrom": [[4.718, 8.96, -14.914], [1.573, 8.96, -14.914], [6.293, 3.363, -14.994], [3.147, 3.363, -14.994], [0.007, 1.492, -13.744], [3.152, 1.492, -13.744], [1.573, 5.131, -13.202], [4.718, 5.131, -13.202], [3.143, 7.529, -13.091], [6.288, 7.529, -13.091], [3.155, 10.63, -12.767], [6.296, 10.63, -12.767], [1.578, 2.375, -12.709], [4.724, 2.376, -12.71], [3.148, 5.663, -11.905], [6.293, 5.663, -11.905], [4.717, 8.043, -11.868], [1.572, 8.042, -11.868], [1.573, 2.707, -10.552], [4.718, 2.707, -10.552], [3.146, 10.863, -10.551], [6.291, 10.863, -10.551], [3.146, 5.492, -10.489], [6.291, 5.492, -10.489], [4.718, 8.176, -10.462], [1.572, 8.176, -10.463], [6.292, 1.79, -9.947], [3.146, 1.79, -9.947], [1.574, 4.456, -9.878], [4.719, 4.456, -9.878], [1.574, 10.087, -9.868], [4.719, 10.087, -9.868], [3.145, 7.295, -9.752], [6.291, 7.295, -9.752], [6.291, 1.811, -7.933], [4.718, 4.546, -7.926], [1.573, 4.546, -7.926], [3.145, 1.811, -7.933], [1.573, 9.98, -7.9], [4.719, 9.979, -7.9], [3.146, 7.267, -7.856], [6.291, 7.267, -7.856], [1.573, 2.702, -7.348], [4.718, 2.702, -7.348], [3.146, 0.01, -7.329], [6.291, 0.01, -7.329], [6.291, 5.429, -7.303], [3.146, 5.429, -7.303], [1.573, 8.198, -7.271], [4.718, 8.198, -7.271], [-0.001, 0.001, -5.436], [3.144, 0.001, -5.436], [1.572, 2.725, -5.448], [-0.001, 5.445, -5.428], [4.717, 2.725, -5.448], [3.144, 5.445, -5.428], [1.572, 8.174, -5.406], [4.717, 8.174, -5.406], [4.718, 10.001, -4.752], [1.572, 10.001, -4.752], [-0.001, 1.819, -4.765], [4.717, 4.53, -4.755], [3.145, 1.819, -4.765], [1.572, 4.53, -4.755], [-0.001, 7.26, -4.744], [3.145, 7.26, -4.744], [4.718, 9.988, -2.798], [1.573, 9.988, -2.798], [0.0, 1.816, -2.798], [4.718, 4.54, -2.798], [3.145, 1.816, -2.798], [1.573, 4.54, -2.798], [0.0, 7.264, -2.798], [3.145, 7.264, -2.798], [0.0, 0.0, -2.226], [3.145, 0.0, -2.226], [1.573, 2.724, -2.226], [0.0, 5.448, -2.226], [4.718, 2.724, -2.226], [3.145, 5.448, -2.226], [1.573, 8.172, -2.226], [4.718, 8.172, -2.226], [0.0, 0.0, -0.334], [3.145, 0.0, -0.334], [1.573, 2.724, -0.334], [0.0, 5.448, -0.334], [4.718, 2.724, -0.334], [3.145, 5.448, -0.334], [1.573, 8.172, -0.334], [4.718, 8.172, -0.334], [4.718, 9.988, 0.334], [1.573, 9.988, 0.334], [0.0, 1.816, 0.334], [4.718, 4.54, 0.334], [3.145, 1.816, 0.334], [1.573, 4.54, 0.334], [0.0, 7.264, 0.334], [3.145, 7.264, 0.334], [4.718, 9.988, 2.3], [1.573, 9.988, 2.3], [0.0, 1.816, 2.3], [4.718, 4.54, 2.3], [3.145, 1.816, 2.3], [1.573, 4.54, 2.3], [0.0, 7.264, 2.3], [3.145, 7.264, 2.3], [0.0, 0.0, 2.872], [3.145, 0.0, 2.872], [1.573, 2.724, 2.872], [0.0, 5.448, 2.872], [4.718, 2.724, 2.872], [3.145, 5.448, 2.872], [1.573, 8.172, 2.872], [4.718, 8.172, 2.872], [-0.001, -0.002, 4.768], [3.144, -0.002, 4.768], [1.575, 2.73, 4.769], [-0.004, 5.451, 4.772], [4.72, 2.73, 4.769], [3.142, 5.451, 4.772], [1.569, 8.17, 4.774], [4.714, 8.17, 4.774], [4.718, 9.987, 5.424], [1.572, 9.987, 5.424], [0.003, 1.816, 5.414], [4.714, 4.547, 5.429], [3.149, 1.816, 5.414], [1.569, 4.547, 5.429], [-0.004, 7.263, 5.433], [3.141, 7.263, 5.433], [0.013, 1.814, 7.38], [3.158, 1.814, 7.38], [4.72, 9.986, 7.399], [1.574, 9.986, 7.399], [1.564, 4.55, 7.408], [4.71, 4.55, 7.408], [6.283, 7.261, 7.413], [3.137, 7.261, 7.413], [4.732, 2.726, 7.929], [1.587, 2.726, 7.929], [0.002, 0.002, 7.947], [3.148, 0.002, 7.947], [4.709, 8.172, 7.961], [1.564, 8.172, 7.961], [3.135, 5.449, 7.981], [6.28, 5.449, 7.981], [4.767, 2.717, 9.818], [1.622, 2.717, 9.818], [6.288, 0.008, 9.857], [3.143, 0.008, 9.857], [4.686, 8.172, 9.873], [1.541, 8.172, 9.872], [3.127, 5.441, 9.909], [6.272, 5.441, 9.909], [0.056, 1.829, 10.499], [3.202, 1.829, 10.499], [1.566, 10.002, 10.545], [4.712, 10.002, 10.545], [3.117, 7.269, 10.572], [6.262, 7.269, 10.572], [1.55, 4.502, 10.587], [4.695, 4.502, 10.587], [5.415, 8.691, 12.744], [2.27, 8.691, 12.744], [0.671, 3.137, 12.759], [3.817, 3.137, 12.759], [2.566, 5.738, 12.729], [5.711, 5.738, 12.729], [2.252, 1.789, 12.928], [5.397, 1.789, 12.928], [3.837, 0.361, 12.937], [0.692, 0.361, 12.937], [3.808, 9.356, 13.957], [0.662, 9.356, 13.957], [2.27, 5.988, 14.758], [5.415, 5.988, 14.758], [3.844, 7.413, 14.829], [0.699, 7.413, 14.829], [2.276, 2.015, 15.044], [5.422, 2.015, 15.044], [2.241, 10.082, 15.18], [5.386, 10.082, 15.18], [3.862, 4.603, 15.117], [0.716, 4.603, 15.117], [3.848, 2.764, 16.242], [0.703, 2.764, 16.242], [3.84, 0.846, 17.237], [0.694, 0.846, 17.237], [2.27, 6.243, 16.968], [5.415, 6.243, 16.968], [2.264, 10.33, 17.311], [5.409, 10.33, 17.311], [2.273, 3.43, 17.465], [5.418, 3.43, 17.465], [3.837, 8.913, 17.32], [0.691, 8.913, 17.32], [3.842, 6.914, 18.164], [0.696, 6.914, 18.164], [3.843, 5.106, 19.343], [0.698, 5.106, 19.343], [2.268, 10.646, 19.423], [5.414, 10.646, 19.423], [2.268, 3.725, 19.621], [5.413, 3.725, 19.62], [2.269, 7.629, 19.379], [5.414, 7.629, 19.379], [3.84, 2.321, 19.724], [0.695, 2.321, 19.724], [3.84, 0.411, 20.748], [0.695, 0.411, 20.748], [3.842, 9.2, 21.29], [0.696, 9.2, 21.29], [2.273, 3.949, 21.748], [5.418, 3.949, 21.748], [2.267, 7.789, 21.469], [5.413, 7.789, 21.469]]}, "structure_relaxed_in_r2scan": {"lattice_angstrom": [[6.291, 0.0, 0.0], [0.0, 10.896, 0.0], [0.697, 3.238, 36.736]], "species": ["Pd", "Pd", "Pd", "Pd", "B", "B", "Pd", "Pd", "Pd", "Pd", "Pd", "Pd", "Pd", "Pd", "B", "B", "B", "B", "N", "N", "N", "N", "N", "N", "N", "N", "Ga", "Ga", "Ga", "Ga", "Ga", "Ga", "Ga", "Ga", "N", "N", "N", "N", "N", "N", "N", "N", "Al", "Al", "Al", "Al", "Al", "Al", "Al", "Al", "N", "N", "N", "N", "N", "N", "N", "N", "Ga", "Ga", "Ga", "Ga", "Ga", "Ga", "Ga", "Ga", "N", "N", "N", "N", "N", "N", "N", "N", "Al", "Al", "Al", "Al", "Al", "Al", "Al", "Al", "N", "N", "N", "N", "N", "N", "N", "N", "Ga", "Ga", "Ga", "Ga", "Ga", "Ga", "Ga", "Ga", "N", "N", "N", "N", "N", "N", "N", "N", "Al", "Al", "Al", "Al", "Al", "Al", "Al", "Al", "N", "N", "N", "N", "N", "N", "N", "N", "Ga", "Ga", "Ga", "Ga", "Ga", "Ga", "Ga", "Ga", "N", "N", "N", "N", "N", "N", "N", "N", "Al", "Al", "Al", "Al", "Al", "Al", "Al", "Al", "N", "N", "N", "N", "N", "N", "N", "N", "Ga", "Ga", "Ga", "Ga", "Ga", "Ga", "Ga", "Ga", "Pd", "Pd", "Pd", "Pd", "Pd", "Pd", "B", "B", "Pd", "Pd", "B", "B", "B", "B", "Pd", "Pd", "Pd", "Pd", "Pd", "Pd", "Pd", "Pd", "B", "B", "Pd", "Pd", "Pd", "Pd", "B", "B", "Pd", "Pd", "Pd", "Pd", "B", "B", "Pd", "Pd", "Pd", "Pd", "B", "B", "Pd", "Pd", "Pd", "Pd", "B", "B", "Pd", "Pd", "Pd", "Pd", "B", "B"], "cartesian_positions_angstrom": [[4.72, 8.735, -14.89], [1.575, 8.735, -14.89], [6.29, 3.162, -14.872], [3.145, 3.162, -14.872], [0.003, 1.21, -13.633], [3.148, 1.21, -13.633], [1.573, 4.955, -13.115], [4.719, 4.955, -13.115], [3.147, 7.37, -13.035], [6.292, 7.37, -13.035], [3.147, 10.085, -12.67], [6.292, 10.085, -12.67], [1.574, 2.133, -12.63], [4.72, 2.133, -12.63], [3.146, 5.603, -11.883], [6.291, 5.603, -11.883], [4.718, 8.489, -11.991], [1.573, 8.489, -11.991], [1.572, 2.725, -10.504], [4.718, 2.725, -10.504], [3.146, 10.886, -10.476], [6.291, 10.886, -10.476], [3.146, 5.506, -10.467], [6.291, 5.506, -10.467], [4.719, 8.257, -10.534], [1.574, 8.257, -10.534], [6.29, 1.808, -9.922], [3.145, 1.808, -9.922], [1.573, 4.48, -9.865], [4.718, 4.48, -9.865], [1.573, 10.112, -9.821], [4.718, 10.112, -9.821], [3.146, 7.37, -9.847], [6.292, 7.37, -9.847], [6.291, 1.83, -7.89], [4.718, 4.565, -7.911], [1.573, 4.565, -7.911], [3.145, 1.83, -7.89], [1.573, 10.001, -7.85], [4.718, 10.001, -7.85], [3.146, 7.293, -7.91], [6.291, 7.293, -7.91], [1.573, 2.724, -7.338], [4.718, 2.724, -7.338], [3.146, 0.027, -7.31], [6.291, 0.027, -7.31], [6.291, 5.465, -7.328], [3.146, 5.464, -7.328], [1.573, 8.206, -7.3], [4.718, 8.206, -7.3], [0.0, 0.013, -5.41], [3.146, 0.013, -5.41], [1.573, 2.741, -5.43], [0.0, 5.462, -5.434], [4.718, 2.741, -5.43], [3.146, 5.462, -5.434], [1.573, 8.177, -5.415], [4.718, 8.177, -5.415], [4.718, 10.004, -4.759], [1.573, 10.004, -4.759], [-0.0, 1.832, -4.766], [4.718, 4.548, -4.766], [3.145, 1.832, -4.766], [1.573, 4.548, -4.766], [0.0, 7.271, -4.754], [3.146, 7.271, -4.754], [4.718, 9.988, -2.798], [1.573, 9.988, -2.798], [0.0, 1.816, -2.798], [4.718, 4.54, -2.798], [3.145, 1.816, -2.798], [1.573, 4.54, -2.798], [0.0, 7.264, -2.798], [3.145, 7.264, -2.798], [0.0, 0.0, -2.226], [3.145, 0.0, -2.226], [1.573, 2.724, -2.226], [0.0, 5.448, -2.226], [4.718, 2.724, -2.226], [3.145, 5.448, -2.226], [1.573, 8.172, -2.226], [4.718, 8.172, -2.226], [0.0, 0.0, -0.334], [3.145, 0.0, -0.334], [1.573, 2.724, -0.334], [0.0, 5.448, -0.334], [4.718, 2.724, -0.334], [3.145, 5.448, -0.334], [1.573, 8.172, -0.334], [4.718, 8.172, -0.334], [4.718, 9.988, 0.334], [1.573, 9.988, 0.334], [0.0, 1.816, 0.334], [4.718, 4.54, 0.334], [3.145, 1.816, 0.334], [1.573, 4.54, 0.334], [0.0, 7.264, 0.334], [3.145, 7.264, 0.334], [4.718, 9.988, 2.3], [1.573, 9.988, 2.3], [0.0, 1.816, 2.3], [4.718, 4.54, 2.3], [3.145, 1.816, 2.3], [1.573, 4.54, 2.3], [0.0, 7.264, 2.3], [3.145, 7.264, 2.3], [0.0, 0.0, 2.872], [3.145, 0.0, 2.872], [1.573, 2.724, 2.872], [0.0, 5.448, 2.872], [4.718, 2.724, 2.872], [3.145, 5.448, 2.872], [1.573, 8.172, 2.872], [4.718, 8.172, 2.872], [0.002, 0.001, 4.76], [3.147, 0.001, 4.76], [1.576, 2.732, 4.764], [-0.004, 5.45, 4.766], [4.721, 2.732, 4.764], [3.141, 5.45, 4.766], [1.57, 8.172, 4.766], [4.715, 8.172, 4.766], [4.72, 9.99, 5.427], [1.575, 9.99, 5.427], [0.004, 1.818, 5.421], [4.713, 4.549, 5.44], [3.149, 1.818, 5.421], [1.568, 4.549, 5.44], [-0.004, 7.263, 5.436], [3.142, 7.263, 5.436], [0.011, 1.817, 7.373], [3.157, 1.817, 7.373], [4.724, 9.99, 7.383], [1.578, 9.99, 7.383], [1.559, 4.554, 7.405], [4.705, 4.554, 7.405], [6.282, 7.261, 7.396], [3.136, 7.261, 7.396], [4.731, 2.729, 7.947], [1.585, 2.729, 7.947], [0.007, 0.002, 7.96], [3.152, 0.002, 7.96], [4.709, 8.175, 7.964], [1.564, 8.175, 7.964], [3.129, 5.455, 8.006], [6.274, 5.455, 8.006], [4.769, 2.72, 9.822], [1.623, 2.72, 9.822], [6.3, 0.002, 9.855], [3.154, 0.002, 9.855], [4.682, 8.174, 9.848], [1.536, 8.174, 9.848], [3.119, 5.45, 9.924], [6.264, 5.45, 9.924], [0.054, 1.827, 10.53], [3.199, 1.827, 10.53], [1.583, 9.992, 10.571], [4.728, 9.992, 10.571], [3.115, 7.295, 10.605], [6.26, 7.295, 10.605], [1.539, 4.504, 10.626], [4.684, 4.504, 10.626], [5.41, 8.643, 12.761], [2.265, 8.643, 12.761], [0.685, 3.154, 12.77], [3.83, 3.154, 12.77], [2.571, 5.732, 12.754], [5.716, 5.732, 12.754], [2.262, 1.79, 12.895], [5.408, 1.79, 12.895], [3.843, 0.361, 12.914], [0.697, 0.361, 12.914], [3.817, 9.374, 13.941], [0.672, 9.374, 13.941], [2.273, 6.023, 14.765], [5.419, 6.023, 14.765], [3.839, 7.44, 14.866], [0.694, 7.44, 14.866], [2.28, 2.044, 15.016], [5.425, 2.044, 15.016], [2.248, 10.125, 15.156], [5.393, 10.125, 15.156], [3.867, 4.62, 15.099], [0.722, 4.62, 15.099], [3.851, 2.769, 16.225], [0.705, 2.769, 16.225], [3.837, 0.846, 17.218], [0.692, 0.846, 17.218], [2.265, 6.251, 16.97], [5.41, 6.251, 16.97], [2.264, 10.328, 17.274], [5.409, 10.328, 17.274], [2.275, 3.411, 17.466], [5.421, 3.411, 17.466], [3.835, 8.91, 17.301], [0.689, 8.91, 17.301], [3.838, 6.915, 18.184], [0.692, 6.915, 18.184], [3.843, 5.086, 19.328], [0.698, 5.086, 19.328], [2.269, 10.597, 19.392], [5.414, 10.597, 19.392], [2.27, 3.708, 19.616], [5.416, 3.708, 19.616], [2.266, 7.612, 19.398], [5.412, 7.612, 19.398], [3.843, 2.308, 19.729], [0.698, 2.308, 19.729], [3.844, 0.354, 20.685], [0.698, 0.354, 20.685], [3.84, 9.15, 21.28], [0.695, 9.15, 21.28], [2.271, 3.883, 21.784], [5.417, 3.883, 21.784], [2.268, 7.734, 21.5], [5.413, 7.734, 21.5]]}}, {"contact_face": "(100)", "contact_strains_percent": [6.1, -0.0], "area_angstrom2": 34.3, "formula": "Al16B15Ga20N36Pd28", "electron_barrier_eV": 2.1, "hole_barrier_eV": 2.08, "interface_energy_J_per_m2": 1.41, "rough_electron_barrier_at_the_opposite_face_eV": 0.95, "k_mesh": [6, 6, 1], "largest_force_eV_per_angstrom": 0.015, "relaxation_settled": true, "thickest_mixed_layer_angstrom": 0.0, "contact_atoms": 43, "contact_atoms_over_3.6_angstrom_from_the_semiconductors": 30, "structure_from_the_learned_potential": {"lattice_angstrom": [[6.291, 0.0, 0.0], [-3.145, 5.448, 0.0], [-0.028, 1.783, 39.412]], "species": ["B", "B", "Pd", "Pd", "Pd", "Pd", "B", "B", "B", "N", "N", "N", "N", "Ga", "Ga", "Ga", "Ga", "N", "N", "N", "N", "Al", "Al", "Al", "Al", "N", "N", "N", "N", "Ga", "Ga", "Ga", "Ga", "N", "N", "N", "N", "Al", "Al", "Al", "Al", "N", "N", "N", "N", "Ga", "Ga", "Ga", "Ga", "N", "N", "N", "N", "Al", "Al", "Al", "Al", "N", "N", "N", "N", "Ga", "Ga", "Ga", "Ga", "N", "N", "N", "N", "Al", "Al", "Al", "Al", "N", "N", "N", "N", "Ga", "Ga", "Ga", "Ga", "Pd", "Pd", "Pd", "Pd", "B", "B", "Pd", "Pd", "Pd", "Pd", "B", "B", "Pd", "Pd", "Pd", "Pd", "B", "B", "Pd", "Pd", "Pd", "Pd", "B", "B", "Pd", "Pd", "Pd", "Pd", "B", "B", "Pd", "Pd", "Pd", "Pd"], "cartesian_positions_angstrom": [[3.13, 0.002, -14.545], [1.611, 2.755, -14.318], [-0.035, 3.711, -13.305], [1.622, 0.849, -13.299], [3.292, 3.721, -13.248], [4.753, 0.932, -13.207], [4.68, 2.674, -11.979], [3.083, 5.433, -11.978], [3.26, 0.061, -11.954], [4.714, 2.726, -10.55], [3.155, 0.005, -10.544], [3.145, 5.443, -10.55], [1.566, 2.717, -10.464], [0.047, 1.842, -9.865], [-1.571, 4.54, -9.854], [1.58, 4.466, -9.848], [3.088, 1.857, -9.847], [-1.57, 4.54, -7.926], [-0.015, 1.806, -7.908], [3.158, 1.809, -7.902], [1.574, 4.553, -7.903], [1.569, 2.721, -7.326], [4.719, 2.715, -7.303], [6.284, 0.005, -7.303], [3.154, 0.004, -7.302], [0.001, -0.001, -5.431], [-1.574, 2.727, -5.431], [3.142, -0.001, -5.431], [1.571, 2.724, -5.443], [1.572, 4.538, -4.752], [3.142, 1.818, -4.752], [-1.573, 4.541, -4.747], [0.001, 1.818, -4.751], [1.573, 4.54, -2.798], [3.145, 1.816, -2.798], [-1.573, 4.54, -2.798], [0.0, 1.816, -2.798], [0.0, 0.0, -2.226], [-1.573, 2.724, -2.226], [3.145, 0.0, -2.226], [1.573, 2.724, -2.226], [0.0, 0.0, -0.334], [-1.573, 2.724, -0.334], [3.145, 0.0, -0.334], [1.573, 2.724, -0.334], [1.573, 4.54, 0.334], [3.145, 1.816, 0.334], [-1.573, 4.54, 0.334], [0.0, 1.816, 0.334], [1.573, 4.54, 2.3], [3.145, 1.816, 2.3], [-1.573, 4.54, 2.3], [0.0, 1.816, 2.3], [0.0, 0.0, 2.872], [-1.573, 2.724, 2.872], [3.145, 0.0, 2.872], [1.573, 2.724, 2.872], [-0.0, 0.001, 4.772], [-1.573, 2.725, 4.772], [3.144, 0.001, 4.772], [1.571, 2.725, 4.772], [1.572, 4.542, 5.422], [3.145, 1.818, 5.422], [-1.574, 4.541, 5.425], [-0.001, 1.817, 5.425], [1.574, 4.541, 7.397], [3.147, 1.817, 7.397], [0.0, 1.816, 7.403], [-1.573, 4.54, 7.403], [3.148, 0.002, 7.949], [1.576, 2.726, 7.949], [3.144, 5.448, 7.953], [4.717, 2.724, 7.953], [3.148, 0.004, 9.856], [1.576, 2.728, 9.856], [3.143, 5.448, 9.872], [4.716, 2.724, 9.872], [0.007, 1.822, 10.544], [-1.566, 4.546, 10.544], [1.563, 4.537, 10.593], [3.136, 1.813, 10.593], [-0.008, 5.442, 12.639], [1.565, 2.718, 12.639], [3.081, 5.403, 12.691], [4.654, 2.679, 12.691], [0.003, 1.811, 13.708], [-1.57, 4.535, 13.708], [-0.076, 3.582, 14.863], [1.496, 0.858, 14.864], [4.669, 0.873, 14.909], [3.096, 3.597, 14.909], [3.113, 1.79, 15.996], [1.54, 4.515, 15.996], [1.586, 2.724, 17.113], [3.159, -0.0, 17.113], [-1.56, 2.722, 17.147], [0.012, -0.002, 17.149], [-1.597, 4.518, 18.248], [-0.025, 1.795, 18.248], [1.503, 0.86, 19.366], [-0.072, 3.583, 19.368], [3.084, 3.585, 19.389], [4.653, 0.868, 19.389], [3.114, 1.791, 20.492], [1.544, 4.516, 20.487], [1.595, 2.732, 21.61], [3.17, 0.003, 21.609], [-1.566, 2.719, 21.654], [0.001, -0.009, 21.633], [-1.586, 4.511, 22.729], [-0.027, 1.807, 22.729], [1.489, 0.853, 23.813], [-0.035, 3.603, 23.877], [3.084, 3.622, 23.921], [4.683, 0.848, 23.919]]}, "structure_relaxed_in_r2scan": {"lattice_angstrom": [[6.291, 0.0, 0.0], [-3.145, 5.448, 0.0], [-0.019, 1.81, 39.366]], "species": ["B", "B", "Pd", "Pd", "Pd", "Pd", "B", "B", "B", "N", "N", "N", "N", "Ga", "Ga", "Ga", "Ga", "N", "N", "N", "N", "Al", "Al", "Al", "Al", "N", "N", "N", "N", "Ga", "Ga", "Ga", "Ga", "N", "N", "N", "N", "Al", "Al", "Al", "Al", "N", "N", "N", "N", "Ga", "Ga", "Ga", "Ga", "N", "N", "N", "N", "Al", "Al", "Al", "Al", "N", "N", "N", "N", "Ga", "Ga", "Ga", "Ga", "N", "N", "N", "N", "Al", "Al", "Al", "Al", "N", "N", "N", "N", "Ga", "Ga", "Ga", "Ga", "Pd", "Pd", "Pd", "Pd", "B", "B", "Pd", "Pd", "Pd", "Pd", "B", "B", "Pd", "Pd", "Pd", "Pd", "B", "B", "Pd", "Pd", "Pd", "Pd", "B", "B", "Pd", "Pd", "Pd", "Pd", "B", "B", "Pd", "Pd", "Pd", "Pd"], "cartesian_positions_angstrom": [[3.12, -0.017, -14.515], [1.583, 2.726, -14.317], [-0.067, 3.674, -13.251], [1.579, 0.823, -13.253], [3.304, 3.726, -13.197], [4.756, 0.932, -13.136], [4.709, 2.659, -11.972], [3.082, 5.473, -11.973], [3.248, 0.058, -11.968], [4.716, 2.73, -10.526], [3.15, 0.002, -10.534], [3.148, 5.445, -10.526], [1.572, 2.724, -10.398], [0.042, 1.842, -9.857], [-1.57, 4.543, -9.855], [1.578, 4.487, -9.849], [3.102, 1.847, -9.85], [-1.57, 4.542, -7.911], [-0.016, 1.808, -7.889], [3.162, 1.807, -7.886], [1.573, 4.56, -7.886], [1.572, 2.724, -7.346], [4.72, 2.717, -7.304], [6.285, 0.006, -7.304], [3.154, 0.005, -7.302], [0.003, -0.001, -5.42], [-1.572, 2.728, -5.42], [3.143, -0.001, -5.419], [1.573, 2.725, -5.442], [1.573, 4.536, -4.758], [3.142, 1.819, -4.758], [-1.572, 4.541, -4.749], [0.004, 1.819, -4.758], [1.573, 4.54, -2.798], [3.145, 1.816, -2.798], [-1.573, 4.54, -2.798], [0.0, 1.816, -2.798], [0.0, 0.0, -2.226], [-1.573, 2.724, -2.226], [3.145, 0.0, -2.226], [1.573, 2.724, -2.226], [0.0, 0.0, -0.334], [-1.573, 2.724, -0.334], [3.145, 0.0, -0.334], [1.573, 2.724, -0.334], [1.573, 4.54, 0.334], [3.145, 1.816, 0.334], [-1.573, 4.54, 0.334], [0.0, 1.816, 0.334], [1.573, 4.54, 2.3], [3.145, 1.816, 2.3], [-1.573, 4.54, 2.3], [0.0, 1.816, 2.3], [0.0, 0.0, 2.872], [-1.573, 2.724, 2.872], [3.145, 0.0, 2.872], [1.573, 2.724, 2.872], [-0.0, -0.001, 4.76], [-1.573, 2.723, 4.76], [3.145, -0.001, 4.76], [1.572, 2.723, 4.76], [1.572, 4.539, 5.431], [3.145, 1.815, 5.431], [-1.573, 4.539, 5.431], [-0.0, 1.815, 5.431], [1.571, 4.538, 7.388], [3.144, 1.814, 7.388], [-0.001, 1.813, 7.388], [-1.574, 4.538, 7.388], [3.145, -0.001, 7.97], [1.572, 2.722, 7.97], [3.143, 5.445, 7.968], [4.716, 2.721, 7.967], [3.144, -0.001, 9.86], [1.57, 2.722, 9.858], [3.145, 5.444, 9.862], [4.718, 2.72, 9.86], [0.001, 1.813, 10.575], [-1.571, 4.536, 10.574], [1.564, 4.534, 10.626], [3.136, 1.813, 10.627], [-0.007, 5.447, 12.68], [1.569, 2.728, 12.68], [3.077, 5.407, 12.719], [4.647, 2.684, 12.719], [-0.008, 1.81, 13.74], [-1.581, 4.532, 13.746], [-0.069, 3.588, 14.879], [1.504, 0.866, 14.877], [4.66, 0.867, 14.927], [3.086, 3.59, 14.928], [3.12, 1.796, 16.032], [1.549, 4.52, 16.03], [1.577, 2.722, 17.134], [3.152, -0.002, 17.136], [-1.555, 2.726, 17.154], [0.017, 0.001, 17.156], [-1.594, 4.519, 18.27], [-0.021, 1.794, 18.271], [1.509, 0.862, 19.388], [-0.068, 3.584, 19.388], [3.097, 3.592, 19.402], [4.667, 0.876, 19.403], [3.115, 1.792, 20.495], [1.543, 4.517, 20.485], [1.598, 2.737, 21.619], [3.172, 0.005, 21.616], [-1.584, 2.715, 21.675], [-0.018, -0.014, 21.658], [-1.582, 4.519, 22.727], [-0.019, 1.812, 22.727], [1.509, 0.866, 23.804], [-0.021, 3.615, 23.854], [3.093, 3.634, 23.933], [4.69, 0.865, 23.934]]}}], "notes_on_the_results": {"notes": ["the search could add or remove atoms at the chemical potentials given, as if from a reservoir, and the interface energy includes what that gained; had the two crystals been their only source, with pure elements left over or the alloy's proportions shifted, the same cells would give 1.38 J/m², or less if those elements reacted in turn"]}, "run_times": ["structure search with the learned potential PET-MAD, 4 runs (115 to 216 atoms): 591 to 1,236 s each on 16 vCPUs (AMD EPYC).", "r²SCAN relaxation in our DFT code, 3 runs (115 to 216 atoms): 419 to 631 s each on 16 vCPUs (AMD EPYC, Intel Xeon).", "r²SCAN single point in our DFT code (216 atoms): 2,555 s on 16 vCPUs (Intel Xeon).", "r²SCAN single point in our DFT code, 2 runs (115 to 216 atoms): 173 to 258 s each on 16 vCPUs (AMD EPYC, Intel Xeon)."]}